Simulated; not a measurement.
{"formula": "LaBiO2S", "space_group": "P3m1", "property": "Pockels effect", "method": {"name": "r²SCAN perturbation theory for χ⁽²⁾, the Raman tensors, the Born charges and the vibrations at Γ, in a clamped cell at 0 K and at low optical frequency", "program": "The DFT code, with our own scripts for combining those by Veithen, Gonze and Ghosez's formula", "known_error": "In our tests on ten bulk crystals with gaps over 1.5 eV in r²SCAN, a main entry was typically 16% from the measured one and 0.6 to 1.3 times it, but three or four times off against films of AlN and GaN, and other entries were rougher."}, "notes": ["r is in Voigt's notation, with x along a and z along c. Symmetry gives the entries that aren't listed, and all change sign in the inverted crystal.", "Each largest value is over all polarisations of the light and directions of the field. The field's sense, which isn't given, is the one that makes r positive, and its parts' signs follow that.", "A field E changes the refractive index n by −n³rE/2.", "If spin–orbit coupling, which this response leaves out, makes the real gap narrower than r²SCAN's is without it, the electrons' response is probably larger.", "Where a cation has a lone pair, as Pb, Bi and Sn can, r²SCAN can greatly overstate the polar distortion, as it did in PbTiO₃ and Sn₂P₂S₆.", "The tests that give the known error had no compound of Bi.", "The remaining notes are on the crystal's structure and ground state.", "Without spin–orbit coupling, the gap in r²SCAN of a compound of Pb, Bi or Po can be far wider than the real one, as it is in PbTe and Bi₂Te₃.", "With spin–orbit coupling a gap in r²SCAN is usually too narrow, so it needn't be nearer the real one than the gap without."], "structure": {"cell": {"a": 4.018, "c": 6.871}, "sites": [["La", "1a", 0, 0, 0], ["Bi", "1b", "1/3", "2/3", 0.4392], ["O", "1a", 0, 0, 0.3504], ["O", "1b", "1/3", "2/3", 0.1002], ["S", "1c", "2/3", "1/3", 0.7193]], "relaxed_in": "r²SCAN", "starting_structure": "a calculated one from the Open Quantum Materials Database"}, "values": {"largest_r_pm_per_V": 10.1, "largest_n3r_pm_per_V": 171, "largest_n3r_over_the_permittivity_along_the_field_pm_per_V": 4.81, "of_the_largest_r": {"light_polarised": "at θ = 50° from z and φ = 30° from x", "field": "at θ = 61° from z and φ = 30° from x", "electrons_part_pm_per_V": 1.2, "ions_part_pm_per_V": 8.88, "clamped_permittivity_along_the_field": 35.9, "vibrations_that_give_most": [{"frequency_cm-1": 71, "part_pm_per_V": 4.49, "kinetic_energy": "48% on Bi and 43% on La"}, {"frequency_cm-1": 267, "part_pm_per_V": 1.33, "kinetic_energy": "81% on O and 17% on S"}, {"frequency_cm-1": 165, "part_pm_per_V": 1.14, "kinetic_energy": "69% on S, 20% on La and 11% on O"}]}, "of_the_largest_n3r_over_the_permittivity": {"light_polarised": "at θ = 53° from z and φ = 30° from x", "field": "at θ = 50° from z and φ = 30° from x", "refractive_index": 2.567, "r_pm_per_V": 9.93, "electrons_part_pm_per_V": 1.25, "ions_part_pm_per_V": 8.68, "clamped_permittivity_along_the_field": 34.9, "vibrations_that_give_most": [{"frequency_cm-1": 71, "part_pm_per_V": 3.94, "kinetic_energy": "48% on Bi and 43% on La"}, {"frequency_cm-1": 156, "part_pm_per_V": 1.6, "kinetic_energy": "39% on S, 39% on Bi and 13% on O"}]}, "r_pm_per_V": {"r51": -8.89, "r13": -7.31, "r33": -1.38, "r22": 0.12}, "electrons_parts_pm_per_V": {"r51": -1.61, "r13": -1.62, "r33": -0.18, "r22": -1.33}, "ions_parts_pm_per_V": {"r51": -7.28, "r13": -5.7, "r33": -1.2, "r22": 1.45}, "refractive_indices_for_light_polarised": {"across c": 2.565, "along c": 2.571}}, "ground_state": {"method": "r²SCAN", "program": "dft", "energy_above_hull_meV_per_atom": 55, "magnetic_order": "none"}, "notes_on_the_results": {"notes": ["The electrons' response keeps r²SCAN's own gap, which is about 3.1 eV on its k-mesh, though a mesh can miss the band edges. The cell is clamped, as above its acoustic resonances, so the part that a piezoelectric strain adds is left out.", "The product n³r is largest for about the same light and field as r."]}, "run_times": {"this_property": ["r²SCAN DFPT Raman tensors and χ⁽²⁾ with their ground state (5 atoms, 48 k-points, 405-point k-mesh for the density and further k-points of its own for the field's response): 59 s on 16 vCPUs (Intel Xeon).", "r²SCAN DFPT Γ-point phonons, permittivity and Born charges with their ground state (5 atoms, 144 k-points, further k-points of its own for the field's response): 45 s on 4 vCPUs (Intel Xeon).", "Together these used 19 vCPU-minutes."]}}